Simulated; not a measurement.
{"formula": "CsTl2CdF5", "space_group": "Immm", "property": "band gap", "method": {"name": "HSE06, without phonons or spin–orbit coupling, but for the values that name the coupling", "program": "dft"}, "notes": ["The change that spin–orbit coupling makes to the gap is from HSE06 made self-consistent with it.", "In our tests on five halides of Tl or Pb, HSE06's gap with the coupling was 0.4 to 1.0 eV narrower than the measured one.", "Coordinates of k are in the reciprocal axes of the conventional cell."], "values": {"band_gap_eV": 4.53, "gap_type": "indirect", "valence_top_at": "zone-boundary point k = (0.5, 0.5, 0)", "conduction_bottom_at": "zone-boundary point k = (0, 0, 1)", "least_direct_gap_eV": 4.57, "least_direct_gap_at": "zone-boundary point k = (0.5, 0.5, 0)", "band_gap_with_spin_orbit_eV": 4.42, "gap_type_with_spin_orbit": "direct, or nearly so", "least_direct_gap_with_spin_orbit_eV": 4.42}, "structure": {"cell": {"a": 4.395, "b": 6.474, "c": 12.999}, "sites": [["Cs", "2a", 0, 0, 0], ["Tl", "4j", 0.5, 0, 0.2827], ["Cd", "2c", 0.5, 0.5, 0], ["F", "2d", 0.5, 0, 0.5], ["F", "8l", 0, 0.2371, 0.375]], "relaxed_in": "r²SCAN", "starting_structure": "a calculated one from the Alexandria database"}, "ground_state": {"method": "r²SCAN", "program": "dft", "energy_above_hull_meV_per_atom": 40, "band_gap_eV": 3.76, "band_gap_with_spin_orbit_eV": 3.64, "magnetic_order": "none"}, "notes_on_the_results": {"on_the_method": {"known_error": "In our tests on ten ionic halides to which it gave 4 to 6 eV, HSE06 was 1.1 to 2.6 eV narrower than the measured band gap."}}, "run_times": {"this_property": ["HSE06 single point with band energies (9 atoms, 36 k-points, bands at 4 k-points): 14 s on 16 vCPUs (Intel Xeon).", "HSE06 single point (9 atoms, 32 k-points): 7 s on 16 vCPUs (Intel Xeon).", "HSE06+SOC single point (9 atoms, 32 k-points): 58 s on 16 vCPUs (Intel Xeon).", "Together these used 21 vCPU-minutes."]}}